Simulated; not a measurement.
{"formula": "Ba2TmInSe5", "space_group": "Cmc2_1", "property": "piezoelectric response", "method": {"name": "r²SCAN+rVV10, from the Berry phases and stresses of strained cells, the Born charges and the vibrations at Γ, at 0 K, with the response to a field in r²SCAN", "program": "our DFT code", "known_error": "In our tests of r²SCAN on three crystals like wurtzite, d₃₃ was 2 to 20% from the measured one, and a soft crystal's coefficients, or those whose electrons' and atoms' parts largely cancel, can be much further off; none of those tests used our PAW files with 4f in the core."}, "notes": ["The coefficients are the independent ones of one domain, in Voigt's notation, with x along a and y in the plane of a and b. e is for a held strain, and d for a free crystal. Both change sign in the inverted crystal.", "The remaining notes are on the crystal's structure and ground state.", "Tm is calculated as trivalent, with its 4f electrons held in the core, so their moment and levels are left out. Its PAW file is pslibrary's, regenerated with an added f projector that was set by agreement with VASP.", "Tm's empty 4f level may really lie below the conduction band, and narrow the gap.", "The gap in r²SCAN+rVV10 is typically 20 to 30% too narrow, by our tests."], "structure": {"cell": {"a": 4.24, "b": 18.746, "c": 13.303}, "sites": [["Ba", "4a", 0, 0.1178, 0], ["Ba", "4a", 0, 0.1334, 0.3689], ["Tm", "4a", 0, 0.2108, 0.6641], ["In", "4a", 0, 0.4478, 0.2445], ["Se", "4a", 0, 0.0515, 0.6304], ["Se", "4a", 0, 0.2911, 0.0268], ["Se", "4a", 0, 0.3119, 0.3108], ["Se", "4a", 0, 0.3551, 0.6816], ["Se", "4a", 0, 0.495, 0.9158]], "relaxed_in": "r²SCAN+rVV10", "starting_structure": "a calculated one from the Open Quantum Materials Database"}, "values": {"largest_longitudinal_e_C_per_m2": 0.21, "largest_longitudinal_d_pC_per_N": 4.1, "largest_shear_d_pC_per_N": 6.5, "size_of_hydrostatic_d_pC_per_N": 3.9, "largest_longitudinal_g_mV_m_per_N": 36.2, "largest_thickness_coupling_k2_percent": 0.6, "largest_shear_thickness_coupling_k2_percent": 0.6, "largest_clamped_film_e31f_C_per_m2": 0.22, "largest_harvesting_figure_GPa": 0.45, "e_C_per_m2": {"e15": 0.04, "e24": 0.12, "e31": 0.01, "e32": 0.26, "e33": 0.09}, "d_pC_per_N": {"d15": 1.2, "d24": 5.6, "d31": -1.1, "d32": 5.4, "d33": -0.5}, "elastic_constants_GPa": {"C11": 90.9, "C12": 23.4, "C13": 32.6, "C22": 55.8, "C23": 28.5, "C33": 63.3, "C44": 20.7, "C55": 34.1, "C66": 26.2}}, "ground_state": {"method": "r²SCAN+rVV10", "program": "our DFT code", "energy_above_hull_meV_per_atom": 0, "magnetic_order_without_4f_moments": "none"}, "notes_on_the_results": {"notes": ["The longitudinal e is largest in size along (x, y, z) = (0.00, 0.77, 0.64), at +0.21 C/m². Of that, −0.12 comes from the electrons with the atoms held, and +0.33 from the atoms' shifts.", "A plate's most nearly longitudinal thickness vibration has a coupling k² of up to 0.6%, with the plate's normal along (x, y, z) = (0.00, 0.79, 0.62). Along it, the static permittivity with the cell held is 12.8, and the stiffness against stretching is 64 GPa. A shear thickness vibration's k² is up to 0.6%, with the normal along b. Its motion is along (x, y, z) = (0.00, 0.00, 1.00), with an e of 0.12 C/m² in size and a stiffness at zero field of 20.7 GPa. The static permittivity along that normal is 12.9.", "In a film that its substrate holds in the plane, the transverse coefficient e₃₁,f, which is the charge on its faces for a stretch in the plane, is up to 0.22 C/m² in size, with the film's normal along c. With that normal, e₃₁,f is +0.22 C/m² for a stretch along (x, y, z) = (0.00, 1.00, 0.00), against −0.03 for one across that. Of the +0.22, −0.03 comes from the electrons with the atoms held, and +0.25 from the atoms' shifts, to which the vibration at 67 cm⁻¹ (46% Ba, 23% Se, 17% Tm and 14% In, by kinetic energy) gives +0.19. The harvesting figure e₃₁,f²/ε is up to 0.45 GPa, with the normal along c, where the film's relative permittivity is 12.5.", "In size, the largest longitudinal d is 4.1 pC/N, along (x, y, z) = (0.00, 0.83, 0.56). The largest voltage coefficient g of a plate with electrodes on its faces, which is d over the free crystal's permittivity, both along its normal, is 36.2 mV m/N, along (x, y, z) = (0.00, 0.82, 0.57). The largest shear coefficient of any cut is 6.5 pC/N in size, with the field along c, and the shear in the plane normal to the field. The hydrostatic coefficient, which is the polarisation that an equal pressure on all sides gives, is 3.9 pC/N in size. For a field along the polar axis, in whichever sense gives the larger result, the least of the three principal strain coefficients is −1.1 pC/N."]}, "run_times": {"this_property": ["Our DFT code, r²SCAN+rVV10 finite-difference Γ-point phonons with their ground state (18 atoms, 40 k-points): 12 min on 16 vCPUs (AMD EPYC).", "Our DFT code, r²SCAN DFPT permittivity and Born charges with their ground state, 2 runs (18 atoms): 6.0 min (40 k-points, 80-point k-mesh for the field's response in a reduced basis) and 24 min (120 k-points, 576-point k-mesh for the field's response in a reduced basis) on 16 vCPUs (AMD EPYC).", "Our DFT code, r²SCAN+rVV10 single point with Berry-phase polarisation, 7 runs (18 atoms, 192 k-points): 20 to 88 s each on 16 vCPUs, summing to 5.9 min.", "Together these used 13 vCPU-hours."]}}